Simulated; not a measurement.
{"material": "AuAl₂ on In₂AsP(001)", "family": "semiconductors under one contact", "design": {"semiconductor": "In2AsP", "face": "(001)", "contact": "AuAl2"}, "name": "AuAl₂ on In₂AsP(001)", "semiconductor": "In2AsP", "semiconductor_face": "(001)", "contact": "AuAl2", "contact_structure": "fluorite type", "contact_space_group": "Fm-3m", "spin": "none, so any magnetic order is left out", "terminating_element": null, "segregated_element": null, "method": "Periodic cells of alternating semiconductor and contact, each with two interfaces and its own orientation of the contact, which takes the strain. The learned potential PET-MAD chose each cell's endings and arrangement. Our DFT code then relaxed all but the semiconductor's middle in r²SCAN (PAW, 480 eV). A barrier joins r²SCAN's Fermi level to the bulk's HSE06 band edges through the electrostatic potential in that middle, with spin–orbit coupling in the valence edge. It and the interface energy are means of the cell's two interfaces. The interface energy is against the bulk semiconductor and the strained contact, whose strain energy is the learned potential's, at the chemical potentials given, which are in the middle of any range that is left free, and against the pure element for any added atoms. That with no reservoir has each cell at the potentials that favour it least, of those that the two crystals allow with the difference between the two mixed elements held as given. A relaxation has settled once its forces are under 0.12 eV/Å and the next step promises under 0.03 eV, or once they are under 0.35 eV/Å and two steps have gained under 0.03 eV.", "check_against_measurements": {"summary": "The calculated electron barriers were compared with 84 published values, for cleanly laid metals and a few silicides on 16 semiconductors, and their difference between two semiconductors under one contact was 0.42 eV off (root mean square), or 0.38 eV without two partly finished cases. Diamond, SiC, GaN and ZnO were then set aside, as their barriers had been 0.6 to 1.2 eV off in separate checks of changing the contact, and on the other eleven it was 0.30 eV off, against 0.58 eV for predicting none, with barriers that were 0.16 eV too low on average, and nearly 0.4 eV on ZnS, ZnTe and CdTe. The difference between two contacts on one III–V crystal was worse than predicting none, and so was that between two nitrides or other such compounds on Si or Ge. On Ge, counting a later comparison, six of the seven contacts that were calculated under 0.35 eV measure 0.49 to 0.60. The ordered alloys, InAs, GaSb, AlSb, AlP, BP, BAs, BeTe, CdSe, the polar faces of CdS, compound contacts on any of these but Si and Ge, hole barriers, interface energies and the effect of changing the face are unchecked.", "properties": {"electron barrier": {"bar": "missed, with an error in a change of 0.42 eV, against a bar of 0.40 and 1.50 for predicting no change, once two partly finished cases are counted", "least_change_taken_as_resolved": "0.45 eV"}}, "failed": {"a barrier's change between two contacts on one III–V crystal": "an error in a change of 0.22 eV, against a bar of 0.40 and 0.17 for predicting no change", "a barrier's change between two nitrides or other such compounds on Si or Ge": "an error in a change of 0.36 eV, against a bar of 0.40 and 0.26 for predicting no change"}}, "notes": ["arsenic's chemical potential is against its layers as r²SCAN relaxed them, which lie much further apart than in grey arsenic", "every interface is clean and at 0 K; the search lets the outer 3 to 4 Å of each crystal mix, which for a reactive metal can take up most or all of the contact, as that may be only 11 Å thick", "the search is short and can miss the lowest arrangement, and the barriers have no image lowering or band bending", "the k-mesh is shifted to leave out the zone's centre, so states at a band's very edge aren't sampled; a negative barrier means that the Fermi level lies in the band, and its size is rough", "VASP supplied the band edges' small steps from the k-mesh to the true extrema, and the spin–orbit shift", "the two mixed elements' chemical potentials differ as the energies of formation of InAs and InP do, or as nearly as the contact allows", "In₂AsP is an ordered crystal, which stands for the alloy with equal parts"], "caution": "Some of these results are doubtful; see the notes after them.", "electron_barrier_eV": -0.33, "hole_barrier_eV": 1.08, "hse06_band_gap_eV": 0.75, "interface_energy_J_per_m2": 0.7, "interface_energy_with_no_reservoir_J_per_m2": 1.09, "values_are": "means over the cells", "cells_without_a_result": 0, "barrier_standard_error_eV": 0.11, "barrier_standard_error_is": "from these cells' scatter", "chemical_potentials_against_the_elements_eV": {"In": -0.37, "As": -0.39, "P": -0.37, "Au": -0.73, "Al": -0.36}, "cells": [{"contact_face": "(100)", "contact_strains_percent": [-0.0, -0.1], "area_angstrom2": 36.1, "formula": "Al18As10Au8In18P10", "electron_barrier_eV": -0.44, "hole_barrier_eV": 1.19, "interface_energy_J_per_m2": 0.61, "k_mesh": [4, 4, 1], "largest_force_eV_per_angstrom": 0.053, "relaxation_settled": true, "thickest_mixed_layer_angstrom": 0.0, "contact_atoms": 26, "contact_atoms_over_3.6_angstrom_from_the_semiconductors": 20, "structure_from_the_learned_potential": {"lattice_angstrom": [[4.247, 4.248, 0.0], [-4.247, 4.248, 0.0], [-0.003, -0.034, 41.928]], "species": ["Al", "Al", "Al", "Al", "Au", "Au", "Al", "Al", "Al", "P", "P", "In", "In", "As", "As", "In", "In", "P", "P", "In", "In", "As", "As", "In", "In", "P", "P", "In", "In", "As", "As", "In", "In", "P", "P", "In", "In", "As", "As", "In", "In", "P", "P", "In", "In", "As", "As", "Al", "Al", "Al", "Au", "Au", "Al", "Al", "Al", "Al", "Au", "Au", "Al", "Al", "Al", "Al", "Au", "Au"], "cartesian_positions_angstrom": [[-0.001, 4.261, -17.946], [-2.126, 2.138, -17.865], [2.122, 2.135, -17.865], [0.0, 0.014, -17.815], [2.113, 4.261, -16.375], [-2.111, 4.26, -16.371], [0.002, 4.257, -15.049], [-2.123, 2.137, -14.936], [2.127, 2.142, -14.935], [0.003, 6.323, -13.593], [0.003, 2.19, -13.594], [4.252, 4.258, -12.11], [0.005, 4.256, -11.952], [2.164, 4.254, -10.507], [-2.155, 4.254, -10.508], [2.123, 2.13, -8.928], [2.123, 6.379, -8.928], [0.0, 6.372, -7.501], [0.0, 2.124, -7.501], [0.0, 0.0, -6.048], [0.0, 4.248, -6.048], [2.124, 4.248, -4.501], [-2.124, 4.248, -4.501], [2.124, 2.124, -2.952], [2.124, 6.372, -2.952], [0.0, 6.372, -1.5], [0.0, 2.124, -1.5], [0.0, 0.0, -0.047], [0.0, 4.248, -0.047], [2.124, 4.248, 1.5], [-2.124, 4.248, 1.5], [2.124, 2.124, 3.048], [2.124, 6.372, 3.048], [0.0, 6.372, 4.501], [0.0, 2.124, 4.501], [0.0, 0.0, 5.954], [0.0, 4.248, 5.954], [2.124, 4.248, 7.501], [-2.124, 4.248, 7.501], [2.117, 2.125, 9.025], [2.117, 6.372, 9.025], [-0.006, 2.11, 10.507], [-0.006, 6.367, 10.508], [-0.007, 4.239, 11.917], [-0.007, 8.488, 11.945], [-2.128, 4.232, 13.588], [2.115, 4.231, 13.593], [2.117, 6.358, 15.056], [-2.131, 6.351, 15.057], [-0.006, 4.229, 15.144], [-0.006, 6.323, 16.494], [-0.007, 2.137, 16.494], [-0.006, 8.477, 17.918], [-2.13, 6.351, 17.99], [2.116, 6.35, 17.99], [-0.007, 4.229, 18.072], [2.134, 4.226, 19.514], [-2.145, 4.226, 19.514], [2.118, 6.351, 21.023], [-2.128, 6.35, 21.022], [-0.007, 8.474, 21.025], [-0.007, 4.226, 21.023], [-0.004, 2.091, 22.536], [-0.004, 6.361, 22.535]]}, "structure_relaxed_in_r2scan": {"lattice_angstrom": [[4.247, 4.248, 0.0], [-4.247, 4.248, 0.0], [-0.007, -0.028, 41.762]], "species": ["Al", "Al", "Al", "Al", "Au", "Au", "Al", "Al", "Al", "P", "P", "In", "In", "As", "As", "In", "In", "P", "P", "In", "In", "As", "As", "In", "In", "P", "P", "In", "In", "As", "As", "In", "In", "P", "P", "In", "In", "As", "As", "In", "In", "P", "P", "In", "In", "As", "As", "Al", "Al", "Al", "Au", "Au", "Al", "Al", "Al", "Al", "Au", "Au", "Al", "Al", "Al", "Al", "Au", "Au"], "cartesian_positions_angstrom": [[0.001, 4.255, -17.915], [-2.123, 2.131, -17.844], [2.125, 2.131, -17.844], [0.0, 0.006, -17.773], [2.112, 4.255, -16.354], [-2.11, 4.255, -16.355], [0.001, 4.255, -15.056], [-2.124, 2.131, -14.952], [2.125, 2.13, -14.952], [0.001, 6.357, -13.613], [0.0, 2.15, -13.615], [4.249, 4.253, -12.115], [0.002, 4.252, -12.001], [2.153, 4.25, -10.511], [-2.15, 4.25, -10.511], [2.124, 2.126, -8.956], [2.124, 6.374, -8.956], [0.0, 6.372, -7.501], [0.0, 2.124, -7.501], [0.0, 0.0, -6.048], [0.0, 4.248, -6.048], [2.124, 4.248, -4.501], [-2.124, 4.248, -4.501], [2.124, 2.124, -2.952], [2.124, 6.372, -2.952], [0.0, 6.372, -1.5], [0.0, 2.124, -1.5], [0.0, 0.0, -0.047], [0.0, 4.248, -0.047], [2.124, 4.248, 1.5], [-2.124, 4.248, 1.5], [2.124, 2.124, 3.048], [2.124, 6.372, 3.048], [0.0, 6.372, 4.501], [0.0, 2.124, 4.501], [0.0, 0.0, 5.954], [0.0, 4.248, 5.954], [2.124, 4.248, 7.501], [-2.124, 4.248, 7.501], [2.12, 2.123, 9.054], [2.121, 6.371, 9.054], [-0.003, 2.122, 10.518], [-0.003, 6.359, 10.518], [-0.004, 4.24, 11.987], [-0.005, 8.487, 11.956], [-2.158, 4.234, 13.63], [2.149, 4.233, 13.631], [2.117, 6.356, 15.084], [-2.129, 6.355, 15.085], [-0.005, 4.229, 15.188], [-0.006, 6.335, 16.489], [-0.006, 2.123, 16.488], [-0.006, 8.476, 17.911], [-2.13, 6.351, 17.99], [2.119, 6.351, 17.99], [-0.006, 4.227, 18.065], [2.132, 4.227, 19.473], [-2.144, 4.227, 19.473], [2.117, 6.351, 20.962], [-2.13, 6.351, 20.962], [-0.006, 8.475, 20.958], [-0.006, 4.227, 20.958], [-0.006, 2.09, 22.444], [-0.006, 6.364, 22.443]]}}, {"contact_face": "(100)", "contact_strains_percent": [-0.0, -0.1], "area_angstrom2": 90.2, "formula": "Al48As26Au20In45P25", "electron_barrier_eV": -0.22, "hole_barrier_eV": 0.97, "interface_energy_J_per_m2": 0.8, "k_mesh": [4, 4, 1], "largest_force_eV_per_angstrom": 0.041, "relaxation_settled": true, "thickest_mixed_layer_angstrom": 0.0, "contact_atoms": 68, "contact_atoms_over_3.6_angstrom_from_the_semiconductors": 48, "structure_from_the_learned_potential": {"lattice_angstrom": [[-8.495, 4.248, 0.0], [-4.247, -8.496, 0.0], [1.34, 0.369, 42.745]], "species": ["Al", "Al", "Al", "Al", "Al", "Al", "Al", "Al", "Al", "Al", "Au", "Au", "Au", "Au", "Au", "Al", "Al", "Al", "Al", "Al", "Al", "Al", "Al", "Al", "Al", "P", "P", "P", "As", "P", "P", "In", "In", "In", "In", "In", "As", "As", "As", "As", "As", "In", "In", "In", "In", "In", "P", "P", "P", "P", "P", "In", "In", "In", "In", "In", "As", "As", "As", "As", "As", "In", "In", "In", "In", "In", "P", "P", "P", "P", "P", "In", "In", "In", "In", "In", "As", "As", "As", "As", "As", "In", "In", "In", "In", "In", "P", "P", "P", "P", "P", "In", "In", "In", "In", "In", "As", "As", "As", "As", "As", "In", "In", "In", "In", "In", "P", "P", "P", "P", "P", "In", "In", "In", "In", "In", "As", "As", "As", "As", "As", "Al", "Al", "Al", "Al", "Al", "Al", "Al", "Al", "Au", "Au", "Au", "Au", "Au", "Al", "Al", "Al", "Al", "Al", "Al", "Al", "Al", "Al", "Al", "Au", "Au", "Au", "Au", "Au", "Al", "Al", "Al", "Al", "Al", "Al", "Al", "Al", "Al", "Al", "Au", "Au", "Au", "Au", "Au"], "cartesian_positions_angstrom": [[-7.722, -0.377, -18.607], [-5.147, -3.81, -18.61], [-2.198, -4.217, -18.579], [-8.218, -3.39, -18.54], [-4.652, -0.789, -18.547], [-7.29, 2.614, -18.542], [-1.748, -1.24, -18.575], [-5.588, -6.8, -18.547], [-11.136, -2.95, -18.567], [-4.31, 2.159, -18.422], [-6.429, -2.099, -17.146], [-8.988, 1.331, -17.059], [-3.902, -5.52, -17.053], [-9.992, -4.572, -16.853], [-2.87, 0.393, -16.848], [-7.591, -0.357, -15.722], [-5.296, -3.841, -15.696], [-8.205, -3.194, -15.663], [-4.649, -1.017, -15.672], [-2.187, -4.226, -15.658], [-8.548, -6.323, -15.626], [-7.235, 2.43, -15.448], [-5.655, -6.591, -15.41], [-11.073, -2.744, -15.376], [-1.806, -1.448, -15.365], [-7.138, -4.825, -14.323], [-9.199, -1.411, -14.274], [-3.656, -2.803, -14.266], [-5.722, 0.638, -14.216], [-8.71, 2.484, -13.593], [-4.144, -6.673, -13.583], [-8.594, 0.231, -12.217], [-4.146, -4.441, -12.19], [-8.299, -4.99, -11.884], [-4.248, -8.477, -11.832], [-4.393, 0.728, -11.778], [-10.608, 0.001, -10.548], [-6.214, -4.227, -10.532], [-10.493, -4.221, -10.53], [-6.543, -0.001, -10.513], [-2.213, -0.024, -10.47], [-6.392, 2.156, -8.942], [-10.603, -2.118, -8.95], [-6.35, -6.367, -8.933], [-6.374, -2.117, -8.948], [-2.138, -2.146, -8.934], [-8.495, -6.372, -7.501], [-8.495, -2.124, -7.501], [-4.247, -6.372, -7.501], [-4.247, -2.124, -7.501], [-8.495, 2.124, -7.501], [-8.495, -4.248, -6.048], [-8.495, 0.0, -6.048], [-4.247, -4.248, -6.048], [-4.247, 0.0, -6.048], [0.0, 0.0, -6.048], [-10.618, -4.248, -4.501], [-10.618, 0.0, -4.501], [-6.371, -4.248, -4.501], [-6.371, 0.0, -4.501], [-2.124, 0.0, -4.501], [-6.371, 2.124, -2.952], [-10.618, -2.124, -2.952], [-6.371, -6.372, -2.952], [-6.371, -2.124, -2.952], [-2.124, -2.124, -2.952], [-8.495, -6.372, -1.5], [-8.495, -2.124, -1.5], [-4.247, -6.372, -1.5], [-4.247, -2.124, -1.5], [-8.495, 2.124, -1.5], [-8.495, -4.248, -0.047], [-8.495, 0.0, -0.047], [-4.247, -4.248, -0.047], [-4.247, 0.0, -0.047], [0.0, 0.0, -0.047], [-10.618, -4.248, 1.5], [-10.618, 0.0, 1.5], [-6.371, -4.248, 1.5], [-6.371, 0.0, 1.5], [-2.124, 0.0, 1.5], [-6.371, 2.124, 3.048], [-10.618, -2.124, 3.048], [-6.371, -6.372, 3.048], [-6.371, -2.124, 3.048], [-2.124, -2.124, 3.048], [-8.495, -6.372, 4.501], [-8.495, -2.124, 4.501], [-4.247, -6.372, 4.501], [-4.247, -2.124, 4.501], [-8.495, 2.124, 4.501], [-8.495, -4.248, 5.954], [-8.495, 0.0, 5.954], [-4.247, -4.248, 5.954], [-4.247, 0.0, 5.954], [0.0, 0.0, 5.954], [-10.618, -4.248, 7.501], [-10.618, 0.0, 7.501], [-6.371, -4.248, 7.501], [-6.371, 0.0, 7.501], [-2.124, 0.0, 7.501], [-6.408, 2.121, 9.048], [-10.646, -2.12, 9.014], [-6.355, -6.375, 9.013], [-6.344, -2.12, 9.048], [-2.13, -2.123, 9.044], [-8.525, -2.116, 10.435], [-4.226, 2.104, 10.435], [-4.253, -6.379, 10.516], [-8.538, 2.164, 10.563], [-4.214, -2.18, 10.564], [-8.493, -4.254, 11.837], [-4.234, 0.012, 11.909], [-8.523, -0.027, 11.912], [-12.642, -4.2, 12.027], [-4.357, -4.312, 12.029], [-6.379, -0.013, 13.432], [-10.476, -4.346, 13.597], [-6.517, -4.175, 13.607], [-2.076, 0.31, 13.692], [-10.674, -0.346, 13.694], [-6.214, -2.039, 14.938], [-6.52, 2.02, 14.933], [-6.96, -6.161, 15.126], [-10.044, -2.373, 15.129], [-9.017, 0.7, 15.386], [-3.712, -0.742, 15.393], [-0.512, -0.894, 15.383], [-3.74, -3.393, 15.383], [-8.099, -1.386, 16.532], [-4.648, 1.338, 16.527], [-5.438, -4.746, 16.689], [-11.555, -3.789, 16.695], [-2.121, -2.149, 16.909], [-6.37, -0.029, 17.978], [-6.795, -2.975, 18.071], [-5.945, 2.934, 18.063], [-7.217, -5.96, 18.093], [-9.78, -2.577, 18.104], [-9.287, 0.305, 18.207], [-3.465, -0.355, 18.205], [-4.252, -6.391, 18.198], [-3.848, -3.429, 18.266], [-8.895, 3.379, 18.265], [-8.495, -4.271, 19.598], [-7.571, 1.645, 19.658], [-11.053, -0.901, 19.696], [-1.705, 0.858, 19.677], [-5.156, -1.7, 19.673], [-7.233, -5.944, 21.156], [-6.346, -0.008, 21.218], [-9.763, -2.598, 21.158], [-8.902, 3.361, 21.156], [-3.866, -3.423, 21.199], [-5.907, 2.943, 21.168], [-9.324, 0.401, 21.161], [-4.271, -6.39, 21.222], [-3.415, -0.433, 21.178], [-6.824, -3.013, 21.167], [-11.464, -3.86, 22.654], [-2.114, -2.139, 22.66], [-5.578, -4.719, 22.741], [-4.616, 1.292, 22.749], [-8.086, -1.313, 22.684]]}, "structure_relaxed_in_r2scan": {"lattice_angstrom": [[-8.495, 4.248, 0.0], [-4.247, -8.496, 0.0], [1.344, 0.366, 42.704]], "species": ["Al", "Al", "Al", "Al", "Al", "Al", "Al", "Al", "Al", "Al", "Au", "Au", "Au", "Au", "Au", "Al", "Al", "Al", "Al", "Al", "Al", "Al", "Al", "Al", "Al", "P", "P", "P", "As", "P", "P", "In", "In", "In", "In", "In", "As", "As", "As", "As", "As", "In", "In", "In", "In", "In", "P", "P", "P", "P", "P", "In", "In", "In", "In", "In", "As", "As", "As", "As", "As", "In", "In", "In", "In", "In", "P", "P", "P", "P", "P", "In", "In", "In", "In", "In", "As", "As", "As", "As", "As", "In", "In", "In", "In", "In", "P", "P", "P", "P", "P", "In", "In", "In", "In", "In", "As", "As", "As", "As", "As", "In", "In", "In", "In", "In", "P", "P", "P", "P", "P", "In", "In", "In", "In", "In", "As", "As", "As", "As", "As", "Al", "Al", "Al", "Al", "Al", "Al", "Al", "Al", "Au", "Au", "Au", "Au", "Au", "Al", "Al", "Al", "Al", "Al", "Al", "Al", "Al", "Al", "Al", "Au", "Au", "Au", "Au", "Au", "Al", "Al", "Al", "Al", "Al", "Al", "Al", "Al", "Al", "Al", "Au", "Au", "Au", "Au", "Au"], "cartesian_positions_angstrom": [[-7.705, -0.395, -18.61], [-5.16, -3.8, -18.603], [-2.209, -4.222, -18.56], [-8.209, -3.385, -18.55], [-4.678, -0.792, -18.544], [-7.299, 2.597, -18.545], [-1.743, -1.245, -18.553], [-5.588, -6.795, -18.54], [-11.146, -2.935, -18.541], [-4.317, 2.149, -18.427], [-6.438, -2.107, -17.14], [-8.979, 1.305, -17.06], [-3.925, -5.499, -17.042], [-9.972, -4.586, -16.889], [-2.904, 0.4, -16.87], [-7.607, -0.384, -15.713], [-5.301, -3.823, -15.668], [-8.21, -3.203, -15.652], [-4.653, -1.027, -15.664], [-2.193, -4.224, -15.624], [-8.55, -6.322, -15.602], [-7.225, 2.415, -15.467], [-5.671, -6.594, -15.42], [-11.076, -2.758, -15.395], [-1.807, -1.44, -15.387], [-7.148, -4.813, -14.291], [-9.206, -1.428, -14.249], [-3.66, -2.791, -14.232], [-5.734, 0.606, -14.21], [-8.71, 2.496, -13.613], [-4.148, -6.69, -13.594], [-8.599, 0.257, -12.255], [-4.138, -4.468, -12.219], [-8.273, -4.994, -11.876], [-4.25, -8.482, -11.843], [-4.414, 0.754, -11.774], [-10.605, -0.004, -10.558], [-6.187, -4.224, -10.522], [-10.494, -4.228, -10.531], [-6.565, -0.009, -10.517], [-2.216, -0.028, -10.474], [-6.397, 2.14, -8.958], [-10.602, -2.12, -8.971], [-6.345, -6.366, -8.95], [-6.373, -2.117, -8.958], [-2.137, -2.153, -8.954], [-8.495, -6.372, -7.501], [-8.495, -2.124, -7.501], [-4.247, -6.372, -7.501], [-4.247, -2.124, -7.501], [-8.495, 2.124, -7.501], [-8.495, -4.248, -6.048], [-8.495, 0.0, -6.048], [-4.247, -4.248, -6.048], [-4.247, 0.0, -6.048], [0.0, 0.0, -6.048], [-10.618, -4.248, -4.501], [-10.618, 0.0, -4.501], [-6.371, -4.248, -4.501], [-6.371, 0.0, -4.501], [-2.124, 0.0, -4.501], [-6.371, 2.124, -2.952], [-10.618, -2.124, -2.952], [-6.371, -6.372, -2.952], [-6.371, -2.124, -2.952], [-2.124, -2.124, -2.952], [-8.495, -6.372, -1.5], [-8.495, -2.124, -1.5], [-4.247, -6.372, -1.5], [-4.247, -2.124, -1.5], [-8.495, 2.124, -1.5], [-8.495, -4.248, -0.047], [-8.495, 0.0, -0.047], [-4.247, -4.248, -0.047], [-4.247, 0.0, -0.047], [0.0, 0.0, -0.047], [-10.618, -4.248, 1.5], [-10.618, 0.0, 1.5], [-6.371, -4.248, 1.5], [-6.371, 0.0, 1.5], [-2.124, 0.0, 1.5], [-6.371, 2.124, 3.048], [-10.618, -2.124, 3.048], [-6.371, -6.372, 3.048], [-6.371, -2.124, 3.048], [-2.124, -2.124, 3.048], [-8.495, -6.372, 4.501], [-8.495, -2.124, 4.501], [-4.247, -6.372, 4.501], [-4.247, -2.124, 4.501], [-8.495, 2.124, 4.501], [-8.495, -4.248, 5.954], [-8.495, 0.0, 5.954], [-4.247, -4.248, 5.954], [-4.247, 0.0, 5.954], [0.0, 0.0, 5.954], [-10.618, -4.248, 7.501], [-10.618, 0.0, 7.501], [-6.371, -4.248, 7.501], [-6.371, 0.0, 7.501], [-2.124, 0.0, 7.501], [-6.406, 2.12, 9.068], [-10.634, -2.121, 9.031], [-6.355, -6.377, 9.03], [-6.337, -2.121, 9.067], [-2.125, -2.125, 9.067], [-8.512, -2.125, 10.444], [-4.227, 2.111, 10.444], [-4.248, -6.381, 10.499], [-8.529, 2.159, 10.572], [-4.215, -2.174, 10.573], [-8.493, -4.256, 11.87], [-4.228, 0.019, 11.932], [-8.518, -0.035, 11.931], [-12.631, -4.189, 12.038], [-4.357, -4.326, 12.035], [-6.372, -0.011, 13.444], [-10.482, -4.335, 13.603], [-6.502, -4.187, 13.613], [-2.059, 0.336, 13.689], [-10.681, -0.368, 13.682], [-6.237, -2.051, 14.931], [-6.504, 2.029, 14.927], [-6.969, -6.183, 15.142], [-10.056, -2.354, 15.152], [-9.04, 0.702, 15.38], [-3.706, -0.74, 15.376], [-0.515, -0.884, 15.388], [-3.73, -3.399, 15.381], [-8.093, -1.358, 16.558], [-4.656, 1.316, 16.557], [-5.465, -4.7, 16.703], [-11.546, -3.817, 16.724], [-2.127, -2.146, 16.913], [-6.364, -0.026, 18.052], [-6.799, -2.948, 18.108], [-5.947, 2.91, 18.106], [-7.224, -5.956, 18.104], [-9.773, -2.573, 18.109], [-9.283, 0.321, 18.217], [-3.469, -0.373, 18.217], [-4.26, -6.382, 18.182], [-3.84, -3.414, 18.27], [-8.911, 3.37, 18.27], [-8.492, -4.263, 19.6], [-7.595, 1.651, 19.662], [-11.06, -0.899, 19.66], [-1.706, 0.864, 19.661], [-5.141, -1.71, 19.684], [-7.233, -5.958, 21.151], [-6.358, -0.016, 21.19], [-9.77, -2.577, 21.144], [-8.916, 3.364, 21.158], [-3.85, -3.424, 21.192], [-5.91, 2.934, 21.152], [-9.337, 0.399, 21.15], [-4.27, -6.382, 21.201], [-3.405, -0.438, 21.174], [-6.81, -3.011, 21.17], [-11.461, -3.852, 22.625], [-2.104, -2.14, 22.654], [-5.568, -4.731, 22.709], [-4.626, 1.285, 22.7], [-8.103, -1.313, 22.659]]}}], "notes_on_the_results": {"notes": ["in cells 1 and 2 the two interfaces together are rich in the semiconductor's anions, as the search could choose among a face's endings and add atoms; a real contact with fewer to draw on could have another barrier", "at electron barriers under 0.10 eV the Fermi level is inside r²SCAN's own conduction band, whose electrons may hold the barrier up", "the search could add or remove atoms at the chemical potentials given, as if from a reservoir, and the interface energy includes what that gained; had the two crystals been their only source, with pure elements left over or the alloy's proportions shifted, the same cells would give 1.09 J/m², or less if those elements reacted in turn", "along (001) this ordered alloy is a stack of pure planes, and the search tried only three of each face's four endings, so which parent compound's layer meets the contact, and a surplus of up to a plane, may come from that limit or from only a slight preference"]}, "run_times": ["structure search with the learned potential PET-MAD, 2 runs (64 to 164 atoms): 258 to 443 s each on 16 vCPUs (Intel Xeon).", "r²SCAN relaxation in our DFT code, 2 runs (64 to 164 atoms): 76 to 158 s each on 16 vCPUs (AMD EPYC, Intel Xeon).", "r²SCAN single point in our DFT code (64 atoms): 100 s on 16 vCPUs (AMD EPYC).", "r²SCAN single point in our DFT code (164 atoms): 339 s on 60 vCPUs (AMD EPYC)."]}